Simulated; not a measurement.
{"formula": "Pd25Ge9", "space_group": "P-3", "property": "surface energy and work function", "of": {"face": "(1 0 -1 0)", "terminations": ["Pd, with Pd at 0.23 Å and Pd4Ge3 at 0.41 Å beneath it as cut", "Pd, with 2 Pd at 0.14 Å beneath it as cut"]}, "method": {"name": "r²SCAN on a slab", "program": "dft", "known_error": "In our r²SCAN tests, work functions were 0.2 eV too low on average and up to 0.7 (37 faces of 16 crystals), and five elements' mean surface energies within 21% of measurement; compounds' are untested."}, "notes": ["The surface stress is rough: in our test on one face of a metal, it went from 0.8 to 1.9 N/m with the mesh and the thickness.", "The slab's two sides differ, so its energy and stress are their means, and any pair of numbers is in the order of the terminations.", "The slab is bare and stoichiometric. A learned potential (PET-OMat) chose its cut and starting positions, from which r²SCAN relaxed it, with its middle held. A reconstruction may have been missed, and no other thickness was tried."], "structure": {"cell": {"a": 7.418, "c": 10.612}, "sites": [["Pd", "1a", 0, 0, 0], ["Pd", "2c", 0, 0, 0.2511], ["Pd", "2d", "1/3", "2/3", 0.1061], ["Pd", "2d", "1/3", "2/3", 0.7445], ["Pd", "6g", 0.072, 0.3434, 0.5812], ["Pd", "6g", 0.0704, 0.6924, 0.9307], ["Pd", "6g", 0.0932, 0.4195, 0.3147], ["Ge", "1b", 0, 0, 0.5], ["Ge", "2d", "1/3", "2/3", 0.4812], ["Ge", "6g", 0.0081, 0.665, 0.1777]], "relaxed_in": "r²SCAN", "starting_structure": "a calculated one from the Materials Project", "slab": {"atoms": 68, "thickness_A": 12.8, "surface_cell": {"a": 7.42, "b": 10.61, "gamma": 90.0}}}, "values": {"mean_surface_energy_J_per_m2": 1.37, "work_function_eV": [4.74, 4.8], "mean_tensile_surface_stress_averaged_over_directions_N_per_m": 2.4, "outer_atoms_move_out_from_slab_middle_A": [{"Pd": -0.31}, {"Pd": -0.21}]}, "ground_state": {"method": "r²SCAN", "program": "dft", "energy_above_hull_meV_per_atom": 15, "magnetic_order": "none"}, "notes_on_the_results": {"notes": ["The cut breaks 25.4 Pd–Pd (2.69 to 2.97 Å) and 19.1 Pd–Ge (2.45 to 3.11 Å) bonds per nm², besides 2.5 Pd–Ge (3.14 Å) contacts, for the two new faces together.", "Another cut of this face gives 1.41 J/m², as the mean of its two sides.", "Another cut of this face gives 1.43 J/m²."]}, "run_times": {"this_property": ["The learned potential PET-OMat, first guess at the structure, which DFT may not use (34 atoms): 11 s on 4 vCPUs (Intel Xeon).", "The learned potential PET-OMat, screening and relaxations of candidate slabs, 3 runs (at most 112 atoms): from 59 s (1 face) to 7.6 min (9 faces) on 16 vCPUs, summing to 11 min.", "r²SCAN relaxation in a fixed cell, 7 runs (cell with vacuum): from 34 s (34 atoms, 25 k-points, 5 steps) to 6.9 min (68 atoms, 20 k-points, 5 steps) on 16 vCPUs, summing to 22 min.", "r²SCAN single point, 11 runs: from 44 s (34 atoms, 64 k-points, cell with vacuum) to 9.0 min (68 atoms, 280 k-points) on 16 vCPUs, summing to 43 min.", "Together these used 20 vCPU-hours.", "These runs were for 7 cuts of its faces together."]}}